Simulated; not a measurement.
{"material": "PtSn on AlN(000-1)", "family": "contacts to nitride semiconductors", "design": {"semiconductor": "AlN", "face": "(000-1)", "contact": "PtSn"}, "name": "PtSn on AlN(000-1)", "semiconductor": "AlN", "semiconductor_face": "(000-1)", "contact": "PtSn", "contact_structure": "relaxed from COD 1539840", "contact_space_group": "P6_3/mmc", "spin": "none, so any magnetic order is left out", "terminating_element": null, "segregated_element": null, "method": "Periodic cells of alternating semiconductor and contact, each with two interfaces and its own orientation of the contact, which takes the strain. The learned potential PET-MAD chose each cell's endings and arrangement. Our DFT code then relaxed all but the semiconductor's middle in r²SCAN (PAW, 480 eV). A barrier joins r²SCAN's Fermi level to the bulk's HSE06 band edges through the electrostatic potential in that middle, with spin–orbit coupling in the valence edge. It is the named face's, and the interface energy is the mean of that face's and the opposite one's. The interface energy is against the bulk semiconductor and the strained contact, whose strain energy is the learned potential's, at the chemical potentials given, which are in the middle of any range that is left free, and against the pure element for any added atoms. That with no reservoir has each cell at the potentials that favour it least, of those that the two crystals allow. A relaxation has settled once its forces are under 0.12 eV/Å and the next step promises under 0.03 eV, or once they are under 0.35 eV/Å and two steps have gained under 0.03 eV.", "check_against_measurements": {"summary": "This method failed its comparison with measurements on such contacts. Against published electron barriers of 13 contacts on GaN and AlN, it was 1.16 eV off (root mean square), though studies of n-type and p-type layers differ by more than that among themselves. Within one study, the difference between two contacts was 1.00 eV off, which is worse than the 0.42 eV of predicting none. AlGaN₂, BN, most compounds and interface energies are unchecked. That comparison came before the search was made to favour stoichiometric faces, and a rerun of most of its cases was still worse than predicting none. The calculated gaps of GaN and AlN are 3.15 and 5.61 eV, against a measured 3.43 (Liu et al., MRS Proceedings) and 6.02 (Physical Review B 82, 075208, 2010). So these values are this method's, and aren't known to be a real contact's.", "properties": {}}, "notes": ["on this polar face the barrier is rough, as the potential's slope in the semiconductor's middle is followed in a straight line to the face", "every interface is clean and at 0 K; the search lets the outer 3 to 4 Å of each crystal mix, which for a reactive metal can take up most or all of the contact, as that may be only 11 Å thick", "the search is short and can miss the lowest arrangement, and the barriers have no image lowering or band bending", "the k-mesh is shifted to leave out the zone's centre, so states at a band's very edge aren't sampled; a negative barrier means that the Fermi level lies in the band, and its size is rough", "VASP supplied the band edges' small steps from the k-mesh to the true extrema, and the spin–orbit shift", "in choosing the cells, any more or less N than a stoichiometric face has was priced at whichever end of the semiconductor's range of chemical potentials favours it least", "the search could add or remove outer atoms, so the element that meets the contact needn't be the one that usually ends this face"], "electron_barrier_eV": 3.13, "hole_barrier_eV": 2.47, "hse06_band_gap_eV": 5.61, "interface_energy_J_per_m2": 2.19, "interface_energy_with_no_reservoir_J_per_m2": 2.37, "values_are": "means over the cells", "cells_without_a_result": 0, "barrier_standard_error_eV": 0.19, "barrier_standard_error_is": "from the 0.27 eV by which such a contact's cells usually scatter", "chemical_potentials_against_the_elements_eV": {"Al": -1.63, "N": -1.63, "Pt": -0.67, "Sn": -0.67}, "cells": [{"contact_face": "(0001)", "contact_strains_percent": [-0.7, -0.7], "area_angstrom2": 58.5, "formula": "Al63N63Pt23Sn20", "electron_barrier_eV": 3.2, "hole_barrier_eV": 2.41, "interface_energy_J_per_m2": 2.18, "rough_electron_barrier_at_the_opposite_face_eV": 3.12, "k_mesh": [4, 4, 1], "largest_force_eV_per_angstrom": 0.109, "relaxation_settled": true, "thickest_mixed_layer_angstrom": 0.0, "contact_atoms": 43, "contact_atoms_over_3.6_angstrom_from_the_semiconductors": 30, "structure_from_the_learned_potential": {"lattice_angstrom": [[6.212, 5.38, 0.0], [-7.765, 2.69, 0.0], [-3.09, -0.003, 37.496]], "species": ["Pt", "Pt", "Pt", "Pt", "Sn", "Sn", "Sn", "Sn", "Pt", "Pt", "Pt", "Pt", "Pt", "Pt", "Al", "Al", "Al", "Al", "Al", "Al", "Al", "N", "N", "N", "N", "N", "N", "N", "Al", "Al", "Al", "Al", "Al", "Al", "Al", "N", "N", "N", "N", "N", "N", "N", "Al", "Al", "Al", "Al", "Al", "Al", "Al", "N", "N", "N", "N", "N", "N", "N", "Al", "Al", "Al", "Al", "Al", "Al", "Al", "N", "N", "N", "N", "N", "N", "N", "Al", "Al", "Al", "Al", "Al", "Al", "Al", "N", "N", "N", "N", "N", "N", "N", "Al", "Al", "Al", "Al", "Al", "Al", "Al", "N", "N", "N", "N", "N", "N", "N", "Al", "Al", "Al", "Al", "Al", "Al", "Al", "N", "N", "N", "N", "N", "N", "N", "Al", "Al", "Al", "Al", "Al", "Al", "Al", "N", "N", "N", "N", "N", "N", "N", "Al", "Al", "Al", "Al", "Al", "Al", "Al", "N", "N", "N", "N", "N", "N", "N", "Sn", "Sn", "Sn", "Sn", "Pt", "Pt", "Pt", "Pt", "Pt", "Sn", "Sn", "Sn", "Sn", "Pt", "Pt", "Pt", "Pt", "Sn", "Sn", "Sn", "Sn", "Pt", "Pt", "Pt", "Pt", "Sn", "Sn", "Sn", "Sn"], "cartesian_positions_angstrom": [[3.103, 2.688, -15.459], [-0.799, 4.04, -15.459], [2.323, 6.743, -15.458], [-0.009, 0.013, -15.279], [-2.385, 5.684, -13.96], [-5.281, 3.18, -13.953], [-1.672, 1.923, -13.956], [1.545, 4.487, -13.96], [3.026, 2.746, -12.562], [2.316, 6.64, -12.56], [-0.706, 4.085, -12.56], [4.631, 5.046, -12.443], [0.486, 1.544, -12.444], [-0.477, 6.884, -12.44], [-3.184, 5.423, -10.324], [-1.476, 2.735, -10.324], [-4.658, 2.599, -10.323], [-0.0, 0.0, -10.296], [3.126, 5.409, -10.29], [-0.038, 5.379, -10.292], [1.57, 2.656, -10.291], [-3.106, 3.585, -9.797], [-1.609, 6.262, -9.675], [-1.538, 0.951, -9.673], [-6.172, 3.544, -9.673], [3.074, 3.622, -9.634], [1.536, 6.229, -9.637], [0.048, 3.594, -9.635], [-3.106, 3.586, -7.809], [-1.566, 6.273, -7.758], [-1.55, 0.909, -7.757], [-6.204, 3.577, -7.757], [3.096, 3.592, -7.737], [1.552, 6.265, -7.738], [0.009, 3.591, -7.738], [-3.114, 5.367, -7.187], [-4.645, 2.688, -7.187], [-1.56, 2.703, -7.187], [-0.0, -0.0, -7.179], [-0.009, 5.384, -7.162], [1.552, 2.68, -7.161], [3.114, 5.384, -7.162], [-4.652, 2.691, -5.276], [-3.108, 5.373, -5.276], [-1.557, 2.694, -5.276], [-0.004, 5.382, -5.262], [0.0, -0.0, -5.272], [1.553, 2.685, -5.262], [3.11, 5.382, -5.262], [-6.209, 3.58, -4.684], [3.107, 3.585, -4.684], [-3.106, 3.586, -4.681], [-1.56, 6.276, -4.684], [-1.55, 0.901, -4.684], [-0.002, 3.585, -4.684], [1.553, 6.277, -4.684], [-6.212, 3.586, -2.781], [3.106, 3.586, -2.781], [-3.106, 3.586, -2.781], [-1.553, 6.276, -2.781], [-1.553, 0.897, -2.781], [0.0, 3.586, -2.781], [1.553, 6.276, -2.781], [-4.659, 2.69, -2.193], [-3.106, 5.38, -2.193], [-1.553, 2.69, -2.193], [0.0, 5.38, -2.193], [0.0, 0.0, -2.193], [1.553, 2.69, -2.193], [3.106, 5.38, -2.193], [-4.659, 2.69, -0.294], [-3.106, 5.38, -0.294], [-1.553, 2.69, -0.294], [0.0, 5.38, -0.294], [0.0, 0.0, -0.294], [1.553, 2.69, -0.294], [3.106, 5.38, -0.294], [-6.212, 3.586, 0.294], [3.106, 3.586, 0.294], [-3.106, 3.586, 0.294], [-1.553, 6.276, 0.294], [-1.553, 0.897, 0.294], [0.0, 3.586, 0.294], [1.553, 6.276, 0.294], [-6.212, 3.586, 2.193], [3.106, 3.586, 2.193], [-3.106, 3.586, 2.193], [-1.553, 6.276, 2.193], [-1.553, 0.897, 2.193], [0.0, 3.586, 2.193], [1.553, 6.276, 2.193], [-4.659, 2.69, 2.781], [-3.106, 5.38, 2.781], [-1.553, 2.69, 2.781], [0.0, 5.38, 2.781], [0.0, 0.0, 2.781], [1.553, 2.69, 2.781], [3.106, 5.38, 2.781], [-4.658, 2.694, 4.679], [-3.108, 5.382, 4.681], [-1.552, 2.686, 4.682], [0.005, 5.381, 4.682], [0.005, -0.002, 4.679], [1.55, 2.687, 4.679], [3.107, 5.379, 4.673], [-6.211, 3.586, 5.289], [3.097, 3.591, 5.275], [-3.105, 3.587, 5.269], [-1.552, 6.275, 5.269], [-1.552, 0.885, 5.274], [-0.0, 3.586, 5.269], [1.563, 6.282, 5.275], [-1.554, 6.274, 7.163], [-0.001, 3.589, 7.163], [-3.102, 3.587, 7.163], [-1.547, 0.872, 7.169], [1.572, 6.293, 7.17], [3.083, 3.594, 7.17], [-6.211, 3.586, 7.195], [0.021, 5.395, 7.729], [-1.549, 2.664, 7.729], [-3.129, 5.389, 7.73], [-4.643, 2.701, 7.787], [1.536, 2.697, 7.787], [-1.55, 8.051, 7.787], [3.107, 5.379, 7.814], [0.019, 5.405, 9.609], [-1.538, 2.661, 9.609], [-3.136, 5.381, 9.61], [-4.608, 2.763, 9.694], [1.467, 2.694, 9.694], [-1.511, 7.99, 9.695], [3.109, 5.378, 9.723], [-6.21, 3.585, 10.213], [-0.081, 3.651, 10.218], [-1.568, 6.172, 10.221], [-3.007, 3.624, 10.222], [1.566, 6.326, 10.282], [-1.513, 0.861, 10.285], [3.057, 3.57, 10.285], [-1.551, 4.483, 11.914], [1.49, 6.812, 12.39], [-1.045, 0.696, 12.393], [2.67, 3.265, 12.395], [-6.204, 3.585, 12.437], [-0.185, 2.914, 13.685], [-0.85, 6.433, 13.689], [-3.592, 4.12, 13.693], [3.116, 5.388, 13.855], [-6.201, 3.589, 15.079], [-2.31, 2.271, 15.226], [-3.085, 6.272, 15.233], [0.77, 4.934, 15.235], [0.04, 2.664, 16.545], [-3.916, 4.029, 16.546], [3.115, 5.389, 16.621], [-0.758, 6.772, 16.547], [2.344, 3.144, 17.96], [-1.542, 4.489, 17.91], [-0.767, 0.46, 17.961], [-4.653, 1.798, 17.961], [-0.002, 2.712, 19.301], [-3.853, 4.042, 19.299], [3.114, 5.384, 19.379], [-0.776, 6.711, 19.301], [-6.203, 3.591, 20.646], [-2.328, 2.226, 20.742], [-3.113, 6.299, 20.745], [0.808, 4.942, 20.745]]}, "structure_relaxed_in_r2scan": {"lattice_angstrom": [[6.212, 5.38, 0.0], [-7.765, 2.69, 0.0], [-3.096, 0.015, 37.462]], "species": ["Pt", "Pt", "Pt", "Pt", "Sn", "Sn", "Sn", "Sn", "Pt", "Pt", "Pt", "Pt", "Pt", "Pt", "Al", "Al", "Al", "Al", "Al", "Al", "Al", "N", "N", "N", "N", "N", "N", "N", "Al", "Al", "Al", "Al", "Al", "Al", "Al", "N", "N", "N", "N", "N", "N", "N", "Al", "Al", "Al", "Al", "Al", "Al", "Al", "N", "N", "N", "N", "N", "N", "N", "Al", "Al", "Al", "Al", "Al", "Al", "Al", "N", "N", "N", "N", "N", "N", "N", "Al", "Al", "Al", "Al", "Al", "Al", "Al", "N", "N", "N", "N", "N", "N", "N", "Al", "Al", "Al", "Al", "Al", "Al", "Al", "N", "N", "N", "N", "N", "N", "N", "Al", "Al", "Al", "Al", "Al", "Al", "Al", "N", "N", "N", "N", "N", "N", "N", "Al", "Al", "Al", "Al", "Al", "Al", "Al", "N", "N", "N", "N", "N", "N", "N", "Al", "Al", "Al", "Al", "Al", "Al", "Al", "N", "N", "N", "N", "N", "N", "N", "Sn", "Sn", "Sn", "Sn", "Pt", "Pt", "Pt", "Pt", "Pt", "Sn", "Sn", "Sn", "Sn", "Pt", "Pt", "Pt", "Pt", "Sn", "Sn", "Sn", "Sn", "Pt", "Pt", "Pt", "Pt", "Sn", "Sn", "Sn", "Sn"], "cartesian_positions_angstrom": [[3.087, 2.685, -15.45], [-0.794, 4.026, -15.441], [2.299, 6.698, -15.451], [-0.038, -0.009, -15.296], [-2.401, 5.679, -13.966], [-5.346, 3.153, -14.02], [-1.673, 1.904, -13.971], [1.621, 4.487, -13.83], [3.076, 2.632, -12.562], [2.313, 6.756, -12.57], [-0.699, 4.079, -12.591], [4.558, 5.043, -12.444], [0.481, 1.559, -12.443], [-0.496, 6.857, -12.449], [-3.176, 5.419, -10.302], [-1.486, 2.723, -10.299], [-4.655, 2.624, -10.31], [0.003, 0.003, -10.311], [3.142, 5.406, -10.274], [-0.04, 5.403, -10.288], [1.56, 2.645, -10.288], [-3.098, 3.589, -9.761], [-1.611, 6.272, -9.659], [-1.528, 0.947, -9.654], [-6.178, 3.543, -9.653], [3.068, 3.616, -9.639], [1.548, 6.236, -9.648], [0.041, 3.606, -9.651], [-3.104, 3.588, -7.801], [-1.567, 6.279, -7.758], [-1.544, 0.909, -7.753], [-6.205, 3.575, -7.756], [3.094, 3.591, -7.743], [1.556, 6.267, -7.748], [0.009, 3.596, -7.749], [-3.116, 5.371, -7.182], [-4.643, 2.687, -7.183], [-1.555, 2.706, -7.183], [0.001, 0.0, -7.168], [-0.007, 5.388, -7.167], [1.549, 2.682, -7.164], [3.115, 5.384, -7.164], [-4.652, 2.691, -5.275], [-3.108, 5.375, -5.274], [-1.556, 2.696, -5.275], [-0.002, 5.383, -5.266], [0.0, 0.0, -5.268], [1.552, 2.687, -5.265], [3.109, 5.382, -5.264], [-6.208, 3.583, -4.683], [3.106, 3.586, -4.684], [-3.106, 3.587, -4.681], [-1.558, 6.276, -4.683], [-1.551, 0.902, -4.684], [-0.001, 3.588, -4.684], [1.554, 6.278, -4.684], [-6.212, 3.586, -2.781], [3.106, 3.586, -2.781], [-3.106, 3.586, -2.781], [-1.553, 6.276, -2.781], [-1.553, 0.897, -2.781], [0.0, 3.586, -2.781], [1.553, 6.276, -2.781], [-4.659, 2.69, -2.193], [-3.106, 5.38, -2.193], [-1.553, 2.69, -2.193], [0.0, 5.38, -2.193], [0.0, 0.0, -2.193], [1.553, 2.69, -2.193], [3.106, 5.38, -2.193], [-4.659, 2.69, -0.294], [-3.106, 5.38, -0.294], [-1.553, 2.69, -0.294], [0.0, 5.38, -0.294], [0.0, 0.0, -0.294], [1.553, 2.69, -0.294], [3.106, 5.38, -0.294], [-6.212, 3.586, 0.294], [3.106, 3.586, 0.294], [-3.106, 3.586, 0.294], [-1.553, 6.276, 0.294], [-1.553, 0.897, 0.294], [0.0, 3.586, 0.294], [1.553, 6.276, 0.294], [-6.212, 3.586, 2.193], [3.106, 3.586, 2.193], [-3.106, 3.586, 2.193], [-1.553, 6.276, 2.193], [-1.553, 0.897, 2.193], [0.0, 3.586, 2.193], [1.553, 6.276, 2.193], [-4.659, 2.69, 2.781], [-3.106, 5.38, 2.781], [-1.553, 2.69, 2.781], [0.0, 5.38, 2.781], [0.0, 0.0, 2.781], [1.553, 2.69, 2.781], [3.106, 5.38, 2.781], [-4.658, 2.693, 4.681], [-3.108, 5.382, 4.682], [-1.552, 2.686, 4.682], [0.005, 5.381, 4.682], [0.004, -0.002, 4.681], [1.551, 2.688, 4.681], [3.107, 5.379, 4.673], [-6.21, 3.586, 5.285], [3.099, 3.592, 5.272], [-3.103, 3.587, 5.266], [-1.551, 6.274, 5.267], [-1.552, 0.886, 5.272], [-0.0, 3.586, 5.266], [1.563, 6.28, 5.272], [-1.553, 6.273, 7.164], [0.001, 3.589, 7.164], [-3.1, 3.584, 7.164], [-1.546, 0.874, 7.17], [1.573, 6.29, 7.169], [3.087, 3.593, 7.169], [-6.209, 3.586, 7.196], [0.021, 5.395, 7.728], [-1.546, 2.665, 7.73], [-3.127, 5.386, 7.728], [-4.64, 2.698, 7.774], [1.54, 2.699, 7.773], [-1.551, 8.05, 7.774], [3.108, 5.379, 7.81], [0.015, 5.404, 9.614], [-1.531, 2.665, 9.617], [-3.131, 5.375, 9.613], [-4.609, 2.762, 9.684], [1.469, 2.693, 9.683], [-1.509, 7.99, 9.684], [3.109, 5.378, 9.726], [-6.209, 3.586, 10.173], [-0.07, 3.652, 10.22], [-1.57, 6.176, 10.219], [-3.007, 3.616, 10.224], [1.565, 6.328, 10.277], [-1.508, 0.859, 10.278], [3.06, 3.566, 10.276], [-1.554, 4.487, 11.949], [1.469, 6.792, 12.38], [-1.061, 0.713, 12.382], [2.712, 3.251, 12.379], [-6.21, 3.583, 12.417], [-0.183, 2.852, 13.724], [-0.839, 6.502, 13.718], [-3.665, 4.109, 13.738], [3.099, 5.38, 13.844], [-6.202, 3.597, 15.079], [-2.315, 2.255, 15.231], [-3.084, 6.281, 15.226], [0.765, 4.932, 15.228], [0.052, 2.665, 16.544], [-3.886, 4.037, 16.549], [3.131, 5.388, 16.607], [-0.743, 6.775, 16.545], [2.352, 3.146, 17.956], [-1.533, 4.491, 17.91], [-0.753, 0.463, 17.948], [-4.641, 1.797, 17.945], [0.004, 2.725, 19.287], [-3.854, 4.04, 19.282], [3.124, 5.382, 19.344], [-0.768, 6.712, 19.285], [-6.212, 3.592, 20.634], [-2.34, 2.229, 20.693], [-3.127, 6.291, 20.696], [0.798, 4.946, 20.711]]}}, {"contact_face": "(10-10)", "contact_strains_percent": [0.1, -1.8], "area_angstrom2": 66.8, "formula": "Al72N72Pt25Sn24", "electron_barrier_eV": 3.07, "hole_barrier_eV": 2.54, "interface_energy_J_per_m2": 2.2, "rough_electron_barrier_at_the_opposite_face_eV": 2.74, "k_mesh": [6, 2, 1], "largest_force_eV_per_angstrom": 0.011, "relaxation_settled": true, "thickest_mixed_layer_angstrom": 0.0, "contact_atoms": 49, "contact_atoms_over_3.6_angstrom_from_the_semiconductors": 33, "structure_from_the_learned_potential": {"lattice_angstrom": [[4.659, 2.69, 0.0], [-6.212, 10.759, 0.0], [-1.591, 6.239, 37.668]], "species": ["Sn", "Sn", "Sn", "Sn", "Sn", "Sn", "Pt", "Pt", "Pt", "Pt", "Pt", "Pt", "Al", "Al", "Al", "Al", "Al", "Al", "Al", "Al", "N", "N", "N", "N", "N", "N", "N", "N", "Al", "Al", "Al", "Al", "Al", "Al", "Al", "Al", "N", "N", "N", "N", "N", "N", "N", "N", "Al", "Al", "Al", "Al", "Al", "Al", "Al", "Al", "N", "N", "N", "N", "N", "N", "N", "N", "Al", "Al", "Al", "Al", "Al", "Al", "Al", "Al", "N", "N", "N", "N", "N", "N", "N", "N", "Al", "Al", "Al", "Al", "Al", "Al", "Al", "Al", "N", "N", "N", "N", "N", "N", "N", "N", "Al", "Al", "Al", "Al", "Al", "Al", "Al", "Al", "N", "N", "N", "N", "N", "N", "N", "N", "Al", "Al", "Al", "Al", "Al", "Al", "Al", "Al", "N", "N", "N", "N", "N", "N", "N", "N", "Al", "Al", "Al", "Al", "Al", "Al", "Al", "Al", "N", "N", "N", "N", "N", "N", "N", "N", "Al", "Al", "Al", "Al", "Al", "Al", "Al", "Al", "N", "N", "N", "N", "N", "N", "N", "N", "Sn", "Sn", "Sn", "Pt", "Sn", "Sn", "Sn", "Pt", "Pt", "Pt", "Pt", "Pt", "Pt", "Sn", "Sn", "Sn", "Sn", "Sn", "Sn", "Pt", "Pt", "Pt", "Pt", "Pt", "Pt", "Sn", "Sn", "Sn", "Sn", "Sn", "Sn", "Pt", "Pt", "Pt", "Pt", "Pt", "Pt"], "cartesian_positions_angstrom": [[0.756, 4.048, -14.802], [-3.35, 11.252, -14.806], [-1.269, 7.652, -14.798], [0.031, 10.812, -13.563], [4.11, 3.63, -13.543], [2.069, 7.168, -13.536], [-0.15, 8.345, -12.45], [-2.201, 11.887, -12.456], [-4.536, 10.567, -12.462], [-2.463, 6.976, -12.456], [-0.365, 3.399, -12.402], [1.892, 4.704, -12.422], [1.529, 2.757, -10.34], [0.048, 5.323, -10.34], [1.527, 8.118, -10.289], [-1.524, 13.403, -10.292], [-3.127, 10.789, -10.288], [-1.539, 8.04, -10.282], [-4.643, 8.07, -10.25], [3.099, 5.377, -10.23], [-3.098, 8.973, -9.713], [3.13, 3.556, -9.706], [1.538, 6.313, -9.702], [-1.516, 6.23, -9.707], [1.53, 0.951, -9.703], [-1.535, 11.627, -9.647], [-0.014, 8.989, -9.636], [-0.003, 3.584, -9.606], [3.107, 3.576, -7.762], [-1.542, 6.262, -7.763], [1.544, 6.283, -7.76], [1.546, 0.913, -7.763], [-3.103, 8.969, -7.759], [-1.552, 11.653, -7.725], [-0.002, 8.968, -7.718], [0.001, 3.587, -7.71], [-3.115, 10.76, -7.19], [-1.558, 8.06, -7.189], [3.094, 5.372, -7.189], [-6.208, 10.761, -7.184], [-3.1, 5.38, -7.181], [-4.651, 8.074, -7.174], [0.004, 5.385, -7.168], [1.56, 2.69, -7.168], [-4.656, 8.071, -5.26], [-3.11, 10.759, -5.269], [1.557, 8.068, -5.265], [-1.555, 8.065, -5.268], [3.102, 5.376, -5.269], [0.002, 5.383, -5.259], [0.001, 0.003, -5.266], [1.557, 2.688, -5.26], [-1.555, 11.655, -4.692], [1.553, 0.895, -4.686], [-0.001, 8.964, -4.693], [-3.104, 8.967, -4.688], [1.554, 6.276, -4.685], [-1.554, 6.276, -4.685], [3.108, 3.586, -4.685], [-0.002, 3.585, -4.692], [-1.553, 11.656, -2.781], [1.553, 0.897, -2.781], [0.0, 8.966, -2.781], [-3.106, 8.966, -2.781], [1.553, 6.276, -2.781], [-1.553, 6.276, -2.781], [3.106, 3.586, -2.781], [0.0, 3.586, -2.781], [-4.659, 8.069, -2.193], [-3.106, 10.759, -2.193], [1.553, 8.069, -2.193], [-1.553, 8.069, -2.193], [3.106, 5.38, -2.193], [0.0, 5.38, -2.193], [0.0, 0.0, -2.193], [1.553, 2.69, -2.193], [-4.659, 8.069, -0.294], [-3.106, 10.759, -0.294], [1.553, 8.069, -0.294], [-1.553, 8.069, -0.294], [3.106, 5.38, -0.294], [0.0, 5.38, -0.294], [0.0, 0.0, -0.294], [1.553, 2.69, -0.294], [-1.553, 11.656, 0.294], [1.553, 0.897, 0.294], [0.0, 8.966, 0.294], [-3.106, 8.966, 0.294], [1.553, 6.276, 0.294], [-1.553, 6.276, 0.294], [3.106, 3.586, 0.294], [0.0, 3.586, 0.294], [-1.553, 11.656, 2.193], [1.553, 0.897, 2.193], [0.0, 8.966, 2.193], [-3.106, 8.966, 2.193], [1.553, 6.276, 2.193], [-1.553, 6.276, 2.193], [3.106, 3.586, 2.193], [0.0, 3.586, 2.193], [-4.659, 8.069, 2.781], [-3.106, 10.759, 2.781], [1.553, 8.069, 2.781], [-1.553, 8.069, 2.781], [3.106, 5.38, 2.781], [0.0, 5.38, 2.781], [0.0, 0.0, 2.781], [1.553, 2.69, 2.781], [-4.66, 8.068, 4.69], [-3.105, 10.757, 4.682], [1.551, 8.073, 4.674], [-1.554, 8.071, 4.682], [3.11, 5.381, 4.679], [-0.0, 5.384, 4.671], [0.003, -0.005, 4.674], [1.557, 2.686, 4.671], [-1.556, 11.656, 5.292], [1.552, 0.891, 5.277], [-0.001, 8.962, 5.292], [-3.106, 8.966, 5.289], [1.55, 6.283, 5.261], [-1.558, 6.277, 5.278], [3.111, 3.579, 5.261], [0.011, 3.592, 5.259], [0.021, 3.599, 7.146], [3.109, 3.576, 7.146], [1.546, 6.284, 7.146], [1.55, 0.895, 7.172], [-1.556, 6.274, 7.172], [-3.104, 8.966, 7.189], [-1.564, 11.662, 7.194], [0.001, 8.953, 7.194], [-1.546, 2.693, 7.669], [1.564, 2.683, 7.763], [-0.007, 10.755, 7.771], [0.0, 5.393, 7.763], [-3.119, 10.761, 7.8], [-1.557, 8.056, 7.8], [-0.003, 0.015, 7.803], [-3.094, 5.368, 7.804], [-1.523, 2.705, 9.513], [-4.623, 8.087, 9.647], [1.57, 2.7, 9.665], [0.019, 5.386, 9.665], [-3.147, 10.726, 9.706], [-1.601, 8.047, 9.707], [-0.032, 0.068, 9.708], [-3.06, 5.314, 9.709], [-0.003, 3.582, 10.121], [-1.57, 11.68, 10.198], [0.015, 8.934, 10.199], [3.068, 3.663, 10.258], [1.602, 6.202, 10.26], [-3.114, 8.96, 10.292], [1.547, 0.908, 10.345], [-1.543, 6.263, 10.345], [2.278, 4.903, 12.058], [-1.478, 11.558, 12.282], [-0.041, 9.066, 12.285], [-0.035, 3.566, 12.267], [1.26, 1.323, 12.548], [-1.326, 5.814, 12.55], [-3.109, 8.964, 13.156], [-3.046, 11.486, 14.391], [-0.894, 7.757, 14.403], [-5.361, 10.154, 14.451], [-3.204, 6.417, 14.454], [1.114, 4.231, 14.622], [-1.193, 2.897, 14.612], [-0.798, 10.3, 15.712], [3.313, 3.142, 15.711], [1.274, 6.675, 15.716], [-4.17, 10.764, 16.829], [-0.043, 3.569, 16.923], [-2.088, 7.155, 16.833], [2.171, 2.44, 18.112], [0.089, 6.047, 18.115], [-1.979, 9.624, 18.075], [-0.155, 1.093, 18.114], [-2.243, 4.71, 18.116], [-4.296, 8.289, 18.086], [-1.84, 12.076, 19.305], [2.303, 4.921, 19.3], [0.213, 8.519, 19.301], [1.002, 1.778, 20.506], [-1.073, 5.372, 20.506], [-3.131, 8.964, 20.482], [1.141, 4.252, 21.7], [-0.946, 7.825, 21.71], [-3.022, 11.421, 21.715], [-1.186, 2.913, 21.707], [-3.281, 6.508, 21.699], [-5.332, 10.062, 21.706]]}, "structure_relaxed_in_r2scan": {"lattice_angstrom": [[4.659, 2.69, 0.0], [-6.212, 10.759, 0.0], [-1.605, 6.224, 37.701]], "species": ["Sn", "Sn", "Sn", "Sn", "Sn", "Sn", "Pt", "Pt", "Pt", "Pt", "Pt", "Pt", "Al", "Al", "Al", "Al", "Al", "Al", "Al", "Al", "N", "N", "N", "N", "N", "N", "N", "N", "Al", "Al", "Al", "Al", "Al", "Al", "Al", "Al", "N", "N", "N", "N", "N", "N", "N", "N", "Al", "Al", "Al", "Al", "Al", "Al", "Al", "Al", "N", "N", "N", "N", "N", "N", "N", "N", "Al", "Al", "Al", "Al", "Al", "Al", "Al", "Al", "N", "N", "N", "N", "N", "N", "N", "N", "Al", "Al", "Al", "Al", "Al", "Al", "Al", "Al", "N", "N", "N", "N", "N", "N", "N", "N", "Al", "Al", "Al", "Al", "Al", "Al", "Al", "Al", "N", "N", "N", "N", "N", "N", "N", "N", "Al", "Al", "Al", "Al", "Al", "Al", "Al", "Al", "N", "N", "N", "N", "N", "N", "N", "N", "Al", "Al", "Al", "Al", "Al", "Al", "Al", "Al", "N", "N", "N", "N", "N", "N", "N", "N", "Al", "Al", "Al", "Al", "Al", "Al", "Al", "Al", "N", "N", "N", "N", "N", "N", "N", "N", "Sn", "Sn", "Sn", "Pt", "Sn", "Sn", "Sn", "Pt", "Pt", "Pt", "Pt", "Pt", "Pt", "Sn", "Sn", "Sn", "Sn", "Sn", "Sn", "Pt", "Pt", "Pt", "Pt", "Pt", "Pt", "Sn", "Sn", "Sn", "Sn", "Sn", "Sn", "Pt", "Pt", "Pt", "Pt", "Pt", "Pt"], "cartesian_positions_angstrom": [[0.76, 4.052, -14.832], [-3.345, 11.258, -14.825], [-1.262, 7.655, -14.818], [0.03, 10.809, -13.504], [4.117, 3.656, -13.539], [2.096, 7.157, -13.532], [-0.111, 8.298, -12.478], [-2.216, 11.939, -12.483], [-4.531, 10.601, -12.498], [-2.432, 6.959, -12.496], [-0.354, 3.406, -12.426], [1.896, 4.703, -12.451], [1.534, 2.75, -10.342], [0.042, 5.33, -10.342], [1.526, 8.122, -10.299], [-1.522, 13.401, -10.3], [-3.128, 10.795, -10.321], [-1.534, 8.035, -10.317], [-4.641, 8.074, -10.198], [3.099, 5.378, -10.251], [-3.086, 8.98, -9.704], [3.133, 3.559, -9.695], [1.541, 6.315, -9.694], [-1.518, 6.234, -9.685], [1.534, 0.948, -9.683], [-1.537, 11.627, -9.63], [-0.016, 8.99, -9.623], [-0.001, 3.584, -9.605], [3.107, 3.576, -7.778], [-1.544, 6.262, -7.774], [1.544, 6.283, -7.777], [1.545, 0.911, -7.774], [-3.096, 8.972, -7.775], [-1.556, 11.653, -7.735], [-0.004, 8.963, -7.731], [-0.001, 3.586, -7.727], [-3.116, 10.76, -7.176], [-1.558, 8.06, -7.176], [3.094, 5.372, -7.18], [-6.21, 10.761, -7.173], [-3.102, 5.38, -7.172], [-4.65, 8.075, -7.171], [0.004, 5.384, -7.162], [1.559, 2.691, -7.162], [-4.655, 8.072, -5.267], [-3.111, 10.758, -5.271], [1.556, 8.067, -5.27], [-1.556, 8.065, -5.271], [3.1, 5.376, -5.274], [0.001, 5.382, -5.266], [-0.0, 0.003, -5.271], [1.556, 2.689, -5.266], [-1.554, 11.655, -4.687], [1.552, 0.896, -4.68], [-0.001, 8.965, -4.687], [-3.105, 8.967, -4.681], [1.554, 6.276, -4.679], [-1.554, 6.276, -4.679], [3.107, 3.586, -4.679], [-0.003, 3.585, -4.686], [-1.553, 11.656, -2.781], [1.553, 0.897, -2.781], [0.0, 8.966, -2.781], [-3.106, 8.966, -2.781], [1.553, 6.276, -2.781], [-1.553, 6.276, -2.781], [3.106, 3.586, -2.781], [0.0, 3.586, -2.781], [-4.659, 8.069, -2.193], [-3.106, 10.759, -2.193], [1.553, 8.069, -2.193], [-1.553, 8.069, -2.193], [3.106, 5.38, -2.193], [0.0, 5.38, -2.193], [0.0, 0.0, -2.193], [1.553, 2.69, -2.193], [-4.659, 8.069, -0.294], [-3.106, 10.759, -0.294], [1.553, 8.069, -0.294], [-1.553, 8.069, -0.294], [3.106, 5.38, -0.294], [0.0, 5.38, -0.294], [0.0, 0.0, -0.294], [1.553, 2.69, -0.294], [-1.553, 11.656, 0.294], [1.553, 0.897, 0.294], [0.0, 8.966, 0.294], [-3.106, 8.966, 0.294], [1.553, 6.276, 0.294], [-1.553, 6.276, 0.294], [3.106, 3.586, 0.294], [0.0, 3.586, 0.294], [-1.553, 11.656, 2.193], [1.553, 0.897, 2.193], [0.0, 8.966, 2.193], [-3.106, 8.966, 2.193], [1.553, 6.276, 2.193], [-1.553, 6.276, 2.193], [3.106, 3.586, 2.193], [0.0, 3.586, 2.193], [-4.659, 8.069, 2.781], [-3.106, 10.759, 2.781], [1.553, 8.069, 2.781], [-1.553, 8.069, 2.781], [3.106, 5.38, 2.781], [0.0, 5.38, 2.781], [0.0, 0.0, 2.781], [1.553, 2.69, 2.781], [-4.66, 8.069, 4.695], [-3.105, 10.757, 4.687], [1.549, 8.075, 4.677], [-1.555, 8.072, 4.687], [3.109, 5.382, 4.684], [-0.002, 5.384, 4.676], [0.003, -0.006, 4.677], [1.556, 2.686, 4.676], [-1.556, 11.656, 5.287], [1.552, 0.891, 5.27], [-0.001, 8.964, 5.286], [-3.106, 8.966, 5.286], [1.549, 6.285, 5.251], [-1.559, 6.278, 5.27], [3.111, 3.579, 5.251], [0.011, 3.593, 5.252], [0.022, 3.599, 7.148], [3.112, 3.575, 7.144], [1.546, 6.287, 7.144], [1.55, 0.894, 7.172], [-1.557, 6.276, 7.171], [-3.106, 8.966, 7.196], [-1.564, 11.661, 7.197], [-0.002, 8.954, 7.197], [-1.547, 2.694, 7.65], [1.567, 2.682, 7.739], [-0.009, 10.754, 7.765], [0.0, 5.395, 7.739], [-3.119, 10.762, 7.786], [-1.557, 8.057, 7.786], [-0.002, 0.012, 7.79], [-3.096, 5.372, 7.789], [-1.518, 2.71, 9.503], [-4.629, 8.086, 9.655], [1.565, 2.705, 9.654], [0.019, 5.383, 9.654], [-3.151, 10.729, 9.703], [-1.602, 8.045, 9.703], [-0.036, 0.072, 9.709], [-3.061, 5.312, 9.708], [-0.001, 3.586, 10.079], [-1.575, 11.685, 10.194], [0.014, 8.932, 10.193], [3.064, 3.669, 10.233], [1.603, 6.199, 10.233], [-3.115, 8.961, 10.262], [1.544, 0.918, 10.315], [-1.539, 6.258, 10.314], [2.277, 4.902, 12.051], [-1.489, 11.543, 12.289], [-0.064, 9.075, 12.288], [-0.03, 3.57, 12.276], [1.272, 1.318, 12.539], [-1.33, 5.824, 12.54], [-3.111, 8.964, 13.219], [-3.049, 11.503, 14.414], [-0.882, 7.75, 14.416], [-5.365, 10.161, 14.44], [-3.202, 6.415, 14.442], [1.124, 4.237, 14.624], [-1.214, 2.887, 14.598], [-0.795, 10.302, 15.723], [3.313, 3.146, 15.74], [1.274, 6.678, 15.74], [-4.171, 10.761, 16.817], [-0.049, 3.56, 16.898], [-2.086, 7.151, 16.818], [2.165, 2.437, 18.138], [0.085, 6.039, 18.137], [-1.979, 9.62, 18.081], [-0.147, 1.085, 18.132], [-2.242, 4.714, 18.132], [-4.292, 8.285, 18.095], [-1.838, 12.067, 19.32], [2.31, 4.922, 19.324], [0.21, 8.517, 19.317], [0.994, 1.774, 20.536], [-1.075, 5.359, 20.536], [-3.132, 8.957, 20.489], [1.138, 4.246, 21.734], [-0.947, 7.823, 21.73], [-3.02, 11.415, 21.734], [-1.189, 2.904, 21.758], [-3.284, 6.506, 21.727], [-5.329, 10.049, 21.732]]}}], "notes_on_the_results": {"notes": ["the search could add or remove atoms at the chemical potentials given, as if from a reservoir, and the interface energy includes what that gained; had the two crystals been their only source, with pure elements left over, the same cells would give 2.37 J/m², or less if those elements reacted in turn"]}, "run_times": ["structure search with the learned potential PET-MAD, 2 runs (169 to 193 atoms): 1,117 to 1,166 s each on 16 vCPUs (AMD EPYC).", "r²SCAN relaxation in our DFT code, 2 runs (169 to 193 atoms): 188 to 452 s each on 16 vCPUs (AMD EPYC).", "r²SCAN single point in our DFT code (169 atoms): 594 s on 16 vCPUs (AMD EPYC).", "r²SCAN single point in our DFT code (193 atoms): 195 s on 16 vCPUs (AMD EPYC)."]}